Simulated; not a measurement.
{"formula": "Sb2S3", "space_group": "C2/m", "property": "lattice thermal conductivity", "of": {"temperature_K": 600}, "method": {"name": "the phonons' Boltzmann equation with three-phonon, four-phonon and isotope scattering, and wave-like tunnelling between branches, on forces from r²SCAN+rVV10", "program": "The DFT code, phono3py 4.13 and FourPhonon 1.3, with our own scripts for the force constants", "known_error": "In our tests near 300 K, some in PBEsol, crystals that were too anharmonic for this method or had imaginary modes came out at 0.3 to 4 times the measured value."}, "notes": ["An element's sites are numbered in the order in which the structure lists them.", "Wavevectors q are in the reciprocal axes of the conventional cell.", "The values leave out spin–orbit coupling.", "The remaining notes are on the crystal's structure and ground state.", "The gap in r²SCAN+rVV10 is typically 20 to 30% too narrow, by our tests."], "caution": "Some of these results are doubtful; see the notes after them.", "structure": {"cell": {"a": 13.762, "b": 3.805, "c": 11.176, "beta": 80.95}, "sites": [["Sb", "4i", 0.1284, 0, 0.4894], ["Sb", "4i", 0.2847, 0, 0.8319], ["S", "4i", 0.1342, 0, 1.0729], ["S", "4i", 0.2925, 0, 0.3682], ["S", "4i", 0.4263, 0, 0.6556]], "relaxed_in": "r²SCAN+rVV10", "starting_structure": "a guess, made by putting other elements into a known structure and scaling its cell"}, "values": {"conductivity_W_per_m_K": null}, "ground_state": {"method": "r²SCAN+rVV10", "program": "dft", "energy_above_hull_meV_per_atom": 50, "magnetic_order": "none"}, "notes_on_the_results": {"notes": ["The conductivity isn't settled, since at 600 K the calculated widths of its phonons are on average 15.1% of their frequencies, counting none as over 100%, and we trust this perturbation theory only up to 8%. The fitted force constants give no imaginary phonon.", "Much of the heat would pass by tunnelling between modes, which this method overestimates in a crystal of weakly bound layers, chains or molecules. The solution itself came to 0.86 W/(m K), as a mean over directions. That and the figures below may be far off, and count as no values. In our tests, crystals that were too anharmonic mostly came out at 0.4 to 0.9 times their measured conductivities, but CuI at 4 times. The force constants were fitted to the forces in 142 randomly displaced supercells, with Born charges found by perturbation theory with r²SCAN.", "By direction, the solution came to 0.31 W/(m K) along a, 1.64 along b and 0.60 along c. The lowest isn't settled, since much of it is tunnelling between modes, which this method overestimates across weakly bound layers or chains. The middle principal value, 0.61, may be too high, since 50% of it is tunnelling between modes, which this method overestimates across weakly bound chains or molecules.", "The heat capacity is 1.41 MJ/(m³ K). In displacements as large as classical thermal motion's, the cubic forces are 25% of the harmonic ones. The strongest bonds set that figure, which says little of a loosely held atom. Over all the modes, most of which carry little heat, the phonons' widths are on average 15.1% of their frequencies. Four-phonon collisions make 25% of the scattering of those that carry the heat.", "Half of the heat is carried by phonons below 32 cm⁻¹, and nine tenths below 106, in a spectrum that reaches 351. Half is carried by free paths of over 5.1 nm, in modes that hold 1.8% of the heat capacity. Half is carried by phonons that are faster than 1.8 km/s, and half by those that live longer than 2.9 ps. These medians follow whichever modes still carry the heat, so more scattering can raise them.", "By frequency, in steps of 20 cm⁻¹ from zero, the shares of the heat are 29, 28, 15, 11, 6, 3, 2 and 1%, with 5% above 160. By branch, counted from the lowest at each wavevector, the first 6 carry 23, 21, 17, 6, 6 and 3%, and the other 24 together 25%.", "These are the 8 modes with the largest shares of the heat on this mesh of 850 wavevectors, each with its number of equivalent wavevectors, its frequency, speed and lifetime, and their joint share: branch 2 at q = (0, 1/17, 0), ×2, 13 cm⁻¹, 2.6 km/s, 32 ps, 2.3%; branch 3 at q = (0, 1/17, 0), ×2, 22 cm⁻¹, 4.2 km/s, 11 ps, 2.1%; branch 3 at q = (1/5, 1/17, 0), ×4, 24 cm⁻¹, 3.7 km/s, 8.0 ps, 2.1%; branch 3 at q = (1/5, 0, 0), ×2, 13 cm⁻¹, 2.5 km/s, 30 ps, 1.9%; branch 2 at q = (0, 0, 1/5), ×2, 13 cm⁻¹, 2.0 km/s, 33 ps, 1.7%; branch 2 at q = (1/5, 1/17, 0), ×4, 15 cm⁻¹, 1.9 km/s, 23 ps, 1.6%; branch 1 at q = (1/5, 1/17, 0), ×4, 13 cm⁻¹, 2.2 km/s, 16 ps, 1.4%; branch 1 at q = (0, 1/17, 1/5), ×4, 11 cm⁻¹, 1.9 km/s, 18 ps, 1.3%. The modes nearest Γ also stand for the longer waves that the mesh misses, so their shares, and those of the lowest frequencies, depend on the mesh. The four-phonon rates are sampled at random, so the lifetime and share of a mode that is scattered mostly that way can be far off.", "It would be 27% higher without four-phonon scattering, the same with one isotope of each element, and 2% lower by relaxation times, which treat every collision as resisting the flow. Tunnelling between modes gives 34% of it, or 0.29 W/(m K), which is left out of the shares of the heat above. Our own correction for the longest sound waves, which phono3py's mesh samples poorly, gives 7% of the conductivity. In grains of 100 nm, whose walls scatter every phonon, it is 0.78 W/(m K), or 91% as much. Of the heat in those grains, tunnelling aside, half is carried below 40 cm⁻¹ and nine tenths below 114, and the lowest three branches carry 55%. Tunnelling isn't calculated again for the mean values without four-phonon scattering, with one isotope of each element and in grains, but is held at 0.29 W/(m K).", "By the fitted force constants, the lowest optical mode at Γ is 40 cm⁻¹, with 84% of its kinetic energy on Sb (68% on Sb2 and 16% on Sb1) and 16% on S; and the lowest mode of the waves that double the cell, at the zone-boundary point q = (1, 0, 0), is 9 cm⁻¹, moving the atoms mostly along c, with 75% of its kinetic energy on Sb (42% on Sb2 and 33% on Sb1) and 25% on S. Under 40 cm⁻¹ the fit can be off by tens of cm⁻¹, and can hide a weak instability.", "At 600 K its phonons are strongly damped. Heat then also shifts their frequencies, which is left out, and can change the value by a third or more.", "Its harmonic spectrum, by frozen waves, leaves it unsettled whether any mode is imaginary.", "The remaining notes are on the crystal's structure and ground state.", "The crystal's relaxation moved far from the starting structure.", "Started from a learned potential's guess instead, DFT relaxes the crystal into another form, with space group C2/m and 26.08 Å³ per atom, which is 12 meV per atom lower.", "The crystal lies 50 meV per atom above another structure of this formula, one from the Materials Project in space group Pnma."]}, "run_times": {"this_property": ["Drawing of randomly displaced supercells: 1 s on 4 vCPUs (Intel Xeon).", "r²SCAN+rVV10 single point, 146 runs: from 6 s (30 atoms, 2×2×2 k-mesh) to 30 s (50 atoms, 16 k-points) on 16 vCPUs (AMD EPYC), summing to 32 min.", "r²SCAN DFPT permittivity and Born charges with their ground state (10 atoms, 96 k-points, further k-points of its own for the field's response): 35 s on 16 vCPUs (AMD EPYC).", "phono3py and FourPhonon, phonon Boltzmann transport with three-phonon scattering and randomly sampled four-phonon processes, after a fit of force constants to given forces (10 atoms, 850 three-phonon q-points): 7.5 min on 16 vCPUs (Intel Xeon).", "Together these used 11 vCPU-hours."]}}